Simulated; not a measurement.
{"formula": "Ra2BiNbO6", "space_group": "R-3", "property": "relaxed structure and formation energy", "method": {"name": "r²SCAN", "program": "dft", "known_error": "On oxides and halides in our tests, it missed measured formation enthalpies by 0.07 eV per atom and volumes by 1% on average."}, "notes": ["A learned potential took the relaxation's first steps, and DFT finished it. No distortion of lower symmetry was looked for, except any that an order of spins or orbitals brings, so the crystal may be unstable against one.", "The values with spin–orbit coupling rest on a further run, with no atom moved. All the others leave it out. In our tests on four compounds of Pb, formation energies lay 0.12 eV per atom below measured enthalpies on average without the coupling, and 0.03 below with it.", "The hull is built from a list of measured and predicted phases of these elements, in the same method. Most of those were relaxed by a learned potential and then loosely by DFT, which in a few left the potential's cell as it was.", "In our tests the cohesive energies of 22 transition metals missed by 0.4 eV per atom on average, and a compound carries its elements' errors in proportion.", "Without spin–orbit coupling, which lowers free atoms of Tl, Pb, Bi and Po, the cohesive energy is too high.", "The formation energy is relative to bcc Ra, rhombohedral Bi, bcc Nb and O₂ molecules.", "Our list of phases has no other structure of this formula, so none was compared.", "Nearly all the compounds of Ra from which the hull is built are copies of like elements' compounds, so a missing competing phase is likelier than usual.", "Radium has no stable isotope, so this crystal is radioactive.", "With spin–orbit coupling a gap in r²SCAN is usually too narrow, so it needn't be nearer the real one than the gap without."], "values": {"formation_energy_eV_per_atom": -2.638, "energy_above_hull_meV_per_atom": 0, "cohesive_energy_eV_per_atom": 5.51, "band_gap_eV": 2.61, "gap_is_direct": true, "least_direct_gap_eV": 2.61, "density_g_per_cm3": 8.65, "volume_Å3_per_atom": 16.32, "magnetic_order": "none", "formation_energy_with_spin_orbit_eV_per_atom": -2.585, "band_gap_with_spin_orbit_eV": 2.18, "least_direct_gap_with_spin_orbit_eV": 2.18, "dimensions_of_bonding": 3, "is_polar": false, "nearest_neighbours_Å": {"Nb–O": 2.0, "Bi–O": 2.35, "Ra–O": 2.95}, "neighbours": {"Ra": "12 O at 2.95 to 3.20 Å [RaO₁₂ cuboctahedron]", "Bi": "6 O at 2.35 Å [BiO₆ octahedron]", "Nb": "6 O at 2.00 Å [NbO₆ octahedron]", "O": "1 Nb at 2.00 Å, 1 Bi at 2.35 Å (Nb–O–Bi 173°) and 4 Ra at 2.95 to 3.20 Å"}, "shortest_distances_of_other_pairs_Å": {"Ra–Nb": 3.75, "Ra–Bi": 3.75}, "lowest_mixture_of_other_formulas": [{"formula": "Ra5Nb4O15", "space_group": "P-3m1", "share_of_atoms": 0.6, "formation_energy_eV_per_atom": -3.122, "structure_is_by_analogy": true}, {"formula": "Ra2Bi2O5", "space_group": "P2_1/c", "share_of_atoms": 0.225, "formation_energy_eV_per_atom": -2.014, "structure_is_by_analogy": true}, {"formula": "RaBi2O4", "space_group": "C2/m", "share_of_atoms": 0.175, "formation_energy_eV_per_atom": -1.779, "structure_is_by_analogy": true}], "energy_above_that_mixture_meV_per_atom": 0}, "structure": {"cell": {"a": 6.139, "c": 15.001}, "sites": [["Ra", "6c", 0, 0, 0.2501], ["Bi", "3a", 0, 0, 0], ["Nb", "3b", 0, 0, 0.5], ["O", "18f", 0.027, 0.4927, 0.2435]], "relaxed_in": "r²SCAN", "before_relaxation": {"source": "a guess, made by putting other elements into another crystal's structure, with its cell estimated from like compounds, by learned potentials and a fit to DFT's volumes", "space_group": "R-3", "cell": {"a": 6.182, "c": 14.953}, "sites": [["Ra", "6c", 0, 0, 0.2504], ["Bi", "3a", 0, 0, 0], ["Nb", "3b", 0, 0, 0.5], ["O", "18f", 0.0296, 0.4812, 0.2439]]}}, "notes_on_the_results": {"notes": ["Through its 12 O, Ra shares faces with 6 Ra, 4 Bi and 4 Nb, and corners with 12 Ra. Through its 6 O, Bi shares faces with 8 Ra, and corners with 6 Nb. Through its 6 O, Nb shares faces with 8 Ra, and corners with 6 Bi.", "The relaxed crystal is itself among the listed phases, one built by analogy with a form of Ba₂BiNbO₆.", "No moments survive from a start with parallel spins.", "The band gap is direct, at the zone-boundary point k = (0.5, 0, 0.5). The valence bands are as high at the zone-boundary point k = (0, 0, 1.5), to within 0.01 eV. Here k is in the reciprocal axes of the conventional cell.", "Without spin–orbit coupling, a wide gap in r²SCAN of an oxide of Bi is typically within about 10% of the measured edge of absorption."]}, "run_times": {"relaxation_and_ground_state": ["The learned potential PET-MAD, first guess at the structure, which DFT may not use (10 atoms): 10 s on 4 vCPUs (AMD EPYC).", "r²SCAN single point, 2 runs (10 atoms): 9 s (50 k-points) and 39 s (4×4×4 k-mesh, spin-polarised) on 4 vCPUs (Intel Xeon).", "r²SCAN relaxation, 2 runs (10 atoms, 4×4×4 k-mesh): 23 s (3 steps) and 85 s (7 steps) on 4 vCPUs (Intel Xeon).", "r²SCAN relaxation (10 atoms, 6×6×6 k-mesh, 2 steps): 18 s on 16 vCPUs (Intel Xeon).", "r²SCAN single point with band energies, 2 runs (10 atoms, 4×4×4 k-mesh): 17 s (bands at 35 k-points) and 23 s (bands at 80 k-points) on 4 vCPUs (Intel Xeon).", "r²SCAN+SOC single point with band energies (10 atoms, 50 k-points, bands at 7 k-points): 74 s on 4 vCPUs (Intel Xeon).", "r²SCAN+SOC single point with band energies (10 atoms, 50 k-points, with a search for the band edges over many further k-points): 1.9 min on 16 vCPUs (Intel Xeon).", "Together these used 54 vCPU-minutes."]}}